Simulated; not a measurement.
{"film": "amorphous In–Ga oxide (In:Ga = 1:5)", "defect": "one H in an oxygen vacancy", "method": "Plane-wave PAW DFT in VASP 6.6.1, with the potentials In_d, Ga_d_GW, Zn, O and H, at 450 eV, in a periodic amorphous cell of about 72 metal atoms, made self-consistent at the one k-point (¼, ¼, ¼). Each run begins with a rough one in PBEsol, which in a charged cell gives a BRMIX warning, as it starts from neutral atoms. Every run is a single point at a structure that r²SCAN relaxed in our DFT code, in a cell that a learned potential had quenched. A defect's structure is a minimum from a search about one site. It needn't be the lowest there, nor its charge the stable one. The cell has one defect for about 100 O, and a uniform background cancels any charge. Its O are matched to the perfect film's by the least movement, which also names any vacant site, and a distance from the defect is from the nearest of that site and its H. r²SCAN and LAK are meta-GGAs, and HSE06 is a screened hybrid. A quadrupole coupling, as NMR sees it, is C_Q = eQV_zz/h, where V_zz is the largest principal value in size of the electric field gradient at the nucleus, with the atoms at rest and no spin. η is that tensor's asymmetry, from 0 to 1, and near 1 the sign of C_Q means little. Q is 2.85783 for ²H, −25.58 for ¹⁷O, 772 for ¹¹⁵In, 107 for ⁷¹Ga and 122 for ⁶⁷Zn, in mb (Pyykkö, Mol. Phys. 116, 1328, 2018), the last good to 8%. The cores are frozen, so their polarisation is left out. The atoms described are any H, any hydroxyl's O, the nearest metal to any H on metal and, where electrons are trapped, the nearby metal or pair of metals whose spheres gain most s electrons in r²SCAN. Beside an H, those must also match the metals that hold the electrons in our DFT code. If that leaves no O or no metal, the most changed one is added, which is that within 4 Å whose 1s level the defect moves most, up or down. In, Ga and Zn count as bonded to O within 2.65, 2.35 and 2.5 Å, and to H within 2.45, 2.2 and 2.25, and H to O within 1.3.", "film's_making": "The film is modelled by 8 cubic, periodic and stoichiometric cells of 180 atoms, with no surface and no hydrogen of their own. A learned potential cooled each from a melt, at 10 K/ps from 1,900 to 700 K, at no pressure. r²SCAN relaxed the cells to zero pressure, though a cube keeps a shear stress of about 1 GPa, and aged them: it put a vacancy (neutral, and +2) or a proton at each O, or a hydride beside each metal atom, relaxed, undid that and relaxed again, and kept any form that was over 0.04 eV lower with no O–O or metal–metal bond. A wider search can still find lower ones. A sputtered or ALD film isn't made so, and its structure may differ.", "known_errors": "Against PySCF's r²SCAN with all electrons in 11 small molecules, the gradients at In, Ga and Zn were on average 10 to 12% too small with the usual potentials, and 2 to 4% with semicore ones, which free the next s and p shells. With either they were about 4% too small at O, and 3% too large at H. In four cells of amorphous InGaZnO₄, semicore potentials raised In's by 10%, Ga's by 9% and Zn's by 4%. No value here is corrected for that. In five defects' cells with the usual potentials, a cutoff of 600 eV or four k-points moved an element's in r²SCAN by under 1% on average. No larger cell was tried, and no second code has repeated a film.", "lab_check": "Against seven measured couplings of Zn, Ga and O in crystalline oxides and hydroxides, r²SCAN's median miss was 20%, which misses our bar of 15%, LAK's 20% and HSE06's 18%. r²SCAN's were 20 to 26% too small at three Ga, 43% at the one Zn, and up to 17% too large at three O. With semicore potentials, which we tried afterwards, its median miss was 18%. We found none at In or H, or in a film.", "series": "Quadrupole couplings: single H atoms in oxygen vacancies in amorphous In–Ga oxide (In:Ga = 1:5)", "cell": {"name": "cell 2, site 177", "atoms_with_no_defect": "In12 Ga60 O108", "side_Å": 12.98, "film's_density_g/cm³": 5.5}, "charge": "−1", "hydrogen_is": "H on metal", "metals_about_the_vacant_site_in_the_perfect_film": "InGa2", "atoms_within_4_Å_of_the_defect_or_described_below,_by_their_numbers_in_this_cell,_xyz_in_Å": "the vacant site: 0.37 0.30 0.40; H 179: 0.00 0.00 0.00; Ga 65: -1.52 0.25 0.34; In 4: 0.94 1.91 1.45; Ga 27: 2.34 -1.09 0.81; O 142: -1.49 1.96 1.37; O 136: -2.35 -1.39 -0.26; O 130: 3.06 0.20 -0.37; O 116: -1.64 -0.74 2.19; O 171: 2.63 0.30 2.18; O 99: 1.12 -2.04 1.93; O 114: -2.51 1.42 -0.80; O 80: 2.03 -2.23 -0.72; O 89: 0.64 2.28 -2.16; O 103: 0.12 1.36 3.45; Ga 49: -0.40 -1.87 2.89; Ga 13: -1.68 -2.76 -1.30; Ga 39: 2.06 3.06 -1.20; Ga 59: 0.95 1.01 -3.39; O 139: -0.47 -3.66 -0.15; Ga 46: -1.52 2.18 3.22; O 104: -0.60 0.14 -3.88; O 173: 2.00 -0.49 -3.40", "about_this_form": ["Its H is bonded as at charge +1, and metals nearby trap the two further electrons. Except in Ga-rich films with no In, such forms nearly always lie over their site's form at +1 in HSE06, even with the Fermi level at the conduction edge."], "nuclei": [{"nucleus": "²H of atom 179", "is": "an H on metal", "neighbours_(and_how_many_O_each_metal_has)": "Ga at 1.57 Å (4 O); nearest O at 2.74 and 2.82 Å", "C_Q_MHz": {"r²SCAN": 0.072, "LAK": 0.075, "HSE06": 0.072}, "η": {"r²SCAN": 0.06, "LAK": 0.06, "HSE06": 0.06}}, {"nucleus": "¹⁷O of atom 130", "is": "the most changed O within 4 Å", "neighbours_(and_how_many_O_each_metal_has)": "Ga at 1.89 Å (5 O), In at 2.11 Å (6 O), In at 2.14 Å (5 O)", "from_the_defect_Å": 2.81, "in_the_perfect_film": "Ga at 1.93 Å (4 O), Ga at 2.17 Å (6 O), In at 2.21 Å (6 O), In at 2.22 Å (5 O)", "moved_from_there_Å": 0.35, "in_the_perfect_film_in_r²SCAN": {"C_Q_MHz": 3.78, "η": 0.59}, "C_Q_MHz": {"r²SCAN": 3.27, "LAK": 3.09, "HSE06": 3.46}, "η": {"r²SCAN": 0.56, "LAK": 0.54, "HSE06": 0.57}}, {"nucleus": "⁷¹Ga of atom 65", "is": "the nearest metal to an H on metal", "neighbours": "O at 1.91, 1.93, 2.00 and 2.10 Å; H at 1.57 Å; nearest metal Ga at 3.09 Å", "from_the_defect_Å": 1.57, "in_the_perfect_film": "O at 1.84, 1.90, 1.92, 2.02 and 2.05 Å; nearest metal Ga at 3.07 Å", "moved_from_there_Å": 0.15, "in_the_perfect_film_in_r²SCAN": {"C_Q_MHz": 18.3, "η": 0.62}, "C_Q_MHz": {"r²SCAN": -20.4, "LAK": -20.2, "HSE06": -20.8}, "η": {"r²SCAN": 0.92, "LAK": 0.93, "HSE06": 0.92}}, {"nucleus": "¹¹⁵In of atom 4", "is": "a metal with a share of the trapped electrons", "neighbours": "O at 2.23, 2.43, 2.44 and 2.44 Å; nearest metal Ga at 3.04 Å", "from_the_defect_Å": 2.01, "in_the_perfect_film": "O at 2.10, 2.10, 2.15, 2.24, 2.25 and 2.32 Å; nearest metal Ga at 2.92 Å", "moved_from_there_Å": 0.33, "s_electrons_gained_in_r²SCAN": 0.35, "in_the_perfect_film_in_r²SCAN": {"C_Q_MHz": 216, "η": 0.66}, "C_Q_MHz": {"r²SCAN": -301, "LAK": -312, "HSE06": -314}, "η": {"r²SCAN": 0.48, "LAK": 0.45, "HSE06": 0.46}}], "other_atoms_within_4_Å": {"columns": "the atom (and its neighbours), its distance from the defect in Å, C_Q in MHz in the perfect film in r²SCAN, the same here in r²SCAN, LAK and HSE06, and η here in r²SCAN", "rows": ["Ga 27 (5 O, was 6 O) 2.45 -11.7 24.2 24.4 25.0 0.37", "O 142 (InGa3) 2.67 -2.68 2.95 2.78 3.12 0.94", "O 136 (Ga3) 2.74 6.70 6.41 6.11 6.55 0.36", "O 116 (Ga3) 2.83 5.67 5.72 5.43 5.88 0.36", "O 171 (In2Ga2) 2.88 -2.22 -2.59 -2.43 -2.66 0.57", "O 99 (Ga3) 2.89 4.67 5.27 5.02 5.38 0.47", "O 114 (Ga3) 2.99 5.10 4.94 4.54 5.20 0.34", "O 80 (InGa2) 3.10 5.41 4.89 4.52 5.08 0.78", "O 89 (InGa2) 3.21 6.33 5.61 5.27 5.77 0.14", "O 103 (InGa2) 3.23 4.74 4.69 4.39 4.86 0.36", "Ga 49 (4 O) 3.39 16.0 19.0 19.0 19.9 0.16", "Ga 13 (4 O) 3.48 -21.5 -21.9 -21.9 -22.8 0.78", "Ga 39 (4 O) 3.62 13.7 18.8 18.7 19.7 0.99", "Ga 59 (4 O) 3.67 12.5 -15.1 -15.3 -15.8 0.85", "O 139 (Ga3) 3.70 5.70 5.85 5.49 6.05 0.10", "Ga 46 (4 O) 3.88 22.1 25.9 25.9 26.5 0.65", "O 104 (InGa2) 3.93 4.70 4.62 4.27 4.78 0.40", "O 173 (In3Ga) 3.97 2.50 2.32 2.10 2.46 0.63"]}, "run_times": ["r²SCAN ground state, with core levels and field gradients, in VASP, 2 runs (180 atoms): 571 to 622 s each on 16 vCPUs (Intel Xeon).", "LAK ground state, with core levels and field gradients, in VASP (180 atoms): 847 s on 16 vCPUs (Intel Xeon).", "HSE06 ground state, with core levels and field gradients, in VASP (180 atoms): 3,270 s on 16 vCPUs (AMD EPYC)."]}